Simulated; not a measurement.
{"formula": "Ag2AlTi2S6", "space_group": "C2/m", "property": "refractive index and optical absorption", "method": {"name": "r²SCAN by independent particles, moved to HSE06's gap, without excitons, local fields, phonons or spin–orbit coupling", "program": "dft", "known_error": "We have no test on magnets, and in our tests on 54 other crystals with direct gaps over 1.2 eV, it missed the refractive index measured below the gap by 3% on average."}, "notes": ["HSE06 can hold up moments and open a false gap in a compound that is really a metal, as many with one d electron or a mixed valence are.", "The onsets share the error of HSE06's gap. In our tests on 44 magnetic insulators of 3d metals, HSE06 missed the measured gap, mostly an edge of absorption, by 0.7 eV on average, and was usually too wide.", "The remaining notes are on the crystal's structure and ground state.", "r²SCAN can choose the wrong magnetic order, or give one to a crystal that really has none."], "caution": "Some of these results are doubtful; see the notes after them.", "values": {"refractive_index_at_long_wavelengths": 2.91, "electronic_permittivity": 8.49, "refractive_index_at_589_nm": 3.73, "refractive_index_at_589_nm_by_polarisation": {"at 12° from c": 3.16, "at 22° from a": 3.41, "along b": 4.63}, "birefringence_at_long_wavelengths": 0.315, "birefringence_at_589_nm": 1.474, "abbe_number": null, "onset_of_direct_absorption_at_1_per_μm_eV": 1.41, "onset_above_band_gap_eV": 0.13, "onset_of_direct_absorption_at_10_per_μm_eV": 2.05, "direct_absorption_at_589_nm_per_μm": 20, "efficiency_of_an_ideal_solar_cell_0.5_μm_thick_by_direct_absorption_percent": 28.6}, "structure": {"cell": {"a": 6.095, "b": 10.654, "c": 8.071, "beta": 124.49}, "sites": [["Ag", "4g", 0, 0.1433, 0], ["Al", "2c", 0, 0, 0.5], ["Ti", "4h", 0, 0.3502, 0.5], ["S", "4i", 0.4942, 0, 0.719], ["S", "8j", 0.009, 0.1645, 0.3049]], "relaxed_in": "r²SCAN", "starting_structure": "a calculated one from the Alexandria database"}, "ground_state": {"method": "r²SCAN", "program": "dft", "energy_above_hull_meV_per_atom": 76, "magnetic_order": "antiferromagnetic"}, "notes_on_the_results": {"notes": ["Every transition is moved up by 0.96 eV, which makes the least direct gap 1.30 eV, as in HSE06. The band gap in HSE06 is 1.28 eV, and without phonons nothing is absorbed between the two.", "The transition across r²SCAN's least direct gap is forbidden or nearly so: its Kane energy 2|p|²/m is under 0.01 eV. The first transition at that point whose mean Kane energy is 1 eV or more lies 1.83 eV higher.", "Some polarisation reaches 1 per μm at 1.37 eV, and at 2.05 eV all of them do, a spread of 0.68 eV. The first polarisation lies at 10° from a and the last nearly perpendicular to the ab plane, 86° apart.", "Up to 8 eV, the mean ε₂, smoothed by 0.1 eV, has peaks of 5.1 at 2.1 eV, 7.8 at 3.1 eV, 9.3 at 5.2 eV and 8.0 at 6.4 eV.", "Light of 589 nm lies above the direct gap, so the index there is the real part of a complex one, which we haven't tested and which can change fast with the wavelength. The mean index doesn't rise from 656 nm to 486, where it is 3.40 and 3.29, so it has no Abbe number.", "The mean indices, the absorption, its onsets and the efficiency are from n and k averaged over the three principal polarisations, whose permittivities are the eigenvalues of the complex tensor. The electronic permittivity is the mean of those eigenvalues in the static limit, and so needn't be the mean index squared. At 589 nm the three polarisations have indices of 3.17, 3.39 and 4.63, and coefficients 4πk/λ of 3.1, 5.4 and 53 per μm. The principal polarisations aren't all linear here, so their indices differ from those of linear ones, which give the birefringence. The onsets that are given for single polarisations are for linear ones, which needn't be these. Where the polarisations differ much, a real film or powder can be far from their mean, depending on its grains' size and orientation.", "Sunlight (AM1.5G) offers 36.3 mA/cm² above the band gap of 1.28 eV, of which a film 500 nm thick on a mirror, with no reflection at its front, absorbs 31.7. With only the radiative loss of a perfect absorber with that gap, a film's efficiency would be 28.6%. That is as uncertain as the absorption near the edge.", "The shift exceeds the gap that it corrects, so the strength of the absorption near the edge is uncertain. Where that absorption is strong, the index is uncertain too, even at long wavelengths. In a magnet one shift for all transitions is crude, and those within an ion's own shell, which colour many such crystals, are missing.", "The remaining notes are on the crystal's structure and ground state.", "The crystal's relaxation moved far from the starting structure.", "Without a U, the gap in r²SCAN of a compound with moments on an open d shell can be several times too narrow."]}, "run_times": {"this_property": ["HSE06 single point with band energies (22 atoms, 18 k-points, bands at 6 k-points, spin-polarised): 68 s on 16 vCPUs (AMD EPYC).", "r²SCAN single point with independent-particle optics (22 atoms, 96 k-points, 48-point k-mesh for the optics, 205 bands, k·p interpolation between the k-points, spin-polarised): 63 s on 16 vCPUs (AMD EPYC).", "r²SCAN single point with independent-particle optics (22 atoms, 96 k-points, 1 k-point for the optics, 47 empty bands, spin-polarised): 61 s on 16 vCPUs (Intel Xeon).", "Together these used 51 vCPU-minutes."]}}